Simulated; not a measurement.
{"property": "adsorption energy", "adsorbate": "SiMeCl3", "adsorbate_name": "trichloro(methyl)silane", "adsorbate_formula": "CH3Cl3Si", "surface": "bare cubic TaN(100), distorted", "series": ["Adsorption of the methylchlorosilanes on bare cubic TaN(100), distorted, changing the number of Cl"], "definition": "The energy of the slab with one adsorbate, less those of the relaxed clean slab and the free adsorbate, so that a negative one means binding. It has no zero-point, thermal or spin–orbit term.", "method": "Plane-wave PAW DFT, with a dipole correction and Gaussian smearing of 0.2 eV, extrapolated to none. r²SCAN+rVV10 relaxed the slabs at a cutoff of 570 eV with a Γ-centred 3×3 mesh. rev-vdW-DF2 and vdW-DF2 each relaxed the lowest structure and its references again, with no search of its own (so a looser form may be lower in it) and with the slab scaled to its own lattice, at 510 eV (570 for vdW-DF2). The free adsorbate is in a box, at Γ with 0.01 eV of smearing. The DFT code's cutoffs are the middle of a smooth edge, and its single points have its search for lower electronic states. The slab's runs have no spin.", "slab": "The slab was cut from the bulk crystal, with 3 atomic layers. The lowest is held at the bulk's places. The best arrangements from annealing with the learned potential PET-MAD-S were at most 0.01 eV lower in DFT. Its cell has 48 Ta and 48 N, and one adsorbate on one side, which is 0.65 per nm².", "search": "The learned potential PET-MAD with D3 and another learned potential proposed poses from 240 starts and 48 further moves. DFT took a few steps in 12 trials, and went on to relax 3. The search was for the whole molecule, and didn't look for its reactions, whose products may lie much lower. Starts were put in contact, so a barrier may lie between the gas and a structure here.", "known_errors": "Against 5 measured energies of small molecules on RuO₂, IrO₂ and TiN, r²SCAN+rVV10 failed our check. It missed them by 0.47 eV on average (41% of their mean), mostly binding too strongly. The other methods' errors in the energies were 31% in rev-vdW-DF2, 17% in vdW-DF2 and 36% in RPBE. None of those adsorbates had Cl or Si. Against the RPA on its own structures, on Cu, Ru, Mo and TiN, r²SCAN+rVV10 bound molecules more strongly by 0.42 eV on average (44%, in 38 cases), and atoms and radicals by 0.45 eV (12%, in 17). rev-vdW-DF2 did so by 21% and 13%. In 70 random cases, two searches that were at least as thorough as this one differed by over 0.05 eV in five (by up to 1.2 eV, or about 50%), and in a sixth only one of them found a minimum with the molecule whole. So a lower structure is missed in a few per cent or more. In 25 cases, 1.3 to 2 times the area moved the energy by 0.02 eV on average (1%), and 0.19 at most. On ten metallic faces two more held layers moved CO's and O's energies by 0.06 eV on average (2%), and by 0.13 at most. ", "notes": ["Real cubic TaN has vacancies. This perfect, thin slab distorts, which lifts one top N in four and lowers the energy by about 0.17 eV for each top Ta. That pattern is this cell's, not a measured one, and an adsorbate can change it.", "The energies here count from a higher, metastable form."], "doubts": ["Some of these results are doubtful; see the notes after them."], "adsorption_energy_eV": {"r²SCAN+rVV10": -2.79, "rev-vdW-DF2": -2.42, "vdW-DF2": null}, "why_null": {"vdW-DF2": "It didn't keep this form in that functional. It is split into CH3Cl2Si (bonded to the surface's N and Ta) and Cl (bonded to the surface's Ta). Within the adsorbate 1 Si–Cl bond opened."}, "agreement": "The 2 functionals agree on the sign. They span 0.37 eV, or 13% of r²SCAN+rVV10's value.", "lower_product_from_another_start": {"about": "So in r²SCAN+rVV10 the whole adsorbate is at best metastable. The barrier to this wasn't calculated and may be high, and other products may lie lower.", "binding": "It is split into CH3Cl2Si (bonded to the surface's Ta) and Cl (bonded to the surface's Ta). Within the adsorbate 1 Si–Cl bond opened.", "energy_from_the_same_zero_eV": {"r²SCAN+rVV10": -3.62, "rev-vdW-DF2": -3.37, "vdW-DF2": -2.89}}, "log10_of_the_desorption_rate_per_s": {"about": "Only an estimate, which takes the binding energy for the barrier. Its prefactor of 1e16 per second is assumed, and could be off by two or three powers of ten. Each 0.1 eV of error in the energy is about another, and r²SCAN+rVV10 mostly binds too strongly, so the true rate is probably higher, and may lie outside the range. A reaction may come first.", "150 °C": {"r²SCAN+rVV10": -17, "range_over_the_functionals": [-17, -13]}, "300 °C": {"r²SCAN+rVV10": -9, "range_over_the_functionals": [-9, -5]}}, "in_r²SCAN+rVV10": {"geometry": {"about": "A bond here is a distance within 0.4 Å of the sum of two covalent radii, or 0.3 Å with H.", "binding": "3 of its Cl are each bonded to 1 Ta of the surface; its Si is bonded to 1 N of the surface.", "bonds_to_the_surface": {"adsorbate Cl (which had bonds to 1 Si) to surface Ta (which had 5 N among its neighbours)": {"ang": [2.56, 2.56, 2.71], "bond_index_ICOBI": [0.42, 0.42, 0.29]}, "adsorbate Si (which had bonds to 1 C and 3 Cl) to surface N (which had bonds to 5 Ta)": {"ang": [1.74], "bond_index_ICOBI": [0.86]}}, "height_of_its_lowest_Cl_over_the_outermost_N_ang": 1.85, "its_most_changed_bonds_free_and_adsorbed_ang": {"Si–Cl": [[2.039, 2.364], [2.04, 2.353], [2.04, 2.133]], "Si–C": [[1.838, 1.859]], "C–H": [[1.091, 1.094], [1.091, 1.089], [1.091, 1.089]]}, "largest_move_in_the_slab_but_for_H_ang": {"N": 0.36}, "shortest_distance_to_its_periodic_images_ang": 9.12}, "parts_of_the_energy_eV": {"straining_the_slab": 0.57, "straining_the_adsorbate": 3.07, "joining_the_two_in_those_shapes": -6.43}, "rVV10's_term_within_the_whole_eV": -0.61, "bader_charges_e": {"net_on_the_adsorbate's_atoms": 0.03, "at_its_closest_bonds_before_and_after": {"adsorbate Si (which had bonds to 1 C and 3 Cl)": [2.99, 2.89], "surface N (which had bonds to 5 Ta)": [-1.67, -1.95], "adsorbate Cl (which had bonds to 1 Si)": [-0.78, -0.73], "surface Ta (which had 5 N among its neighbours)": [1.81, 1.81]}}, "dipole_of_the_free_adsorbate_debye": 1.95, "work_function_clean_and_covered_eV": [3.35, 3.22], "d_band_centre_of_the_clean_site_from_the_fermi_level_eV": {"Ta": 0.54}, "structure": {"about": "In Å, from the slab's nearest atom, with z along the outward normal.", "cell_ang": [[12.409, 0.0, 0.0], [0.0, 12.409, 0.0], [0.0, 0.0, 26.0]], "adsorbate": ["Si -0.23 0.21 1.71", "C 0.32 -0.36 3.39", "H 0.76 0.46 3.95", "H 1.08 -1.13 3.26", "H -0.51 -0.80 3.94", "Cl 1.59 1.72 1.62", "Cl -1.82 -1.52 1.60", "Cl -1.70 1.75 1.74"], "nearest_atoms_of_the_slab": ["N 0.00 0.00 0.00", "Ta -1.53 -1.39 -0.94", "Ta 1.38 1.55 -0.92", "Ta -1.51 1.57 -0.96", "N -3.17 -3.01 -0.94", "N -0.05 3.23 -0.77", "N 3.03 3.20 -0.93", "N -0.03 -3.03 -0.71", "N -3.24 0.10 -0.91", "N 3.05 0.08 -0.90", "N -3.15 3.19 -0.92", "Ta 1.38 -1.37 -1.00"]}}, "as_the_other_functionals_relaxed_it": {"rev-vdW-DF2": {"lattice_longer_by_percent": 0.4, "bond_from_its_Cl_to_Ta_ang": 2.55}}, "orbital_levels_from_the_vacuum_eV": {"about": "An empty level within 1.2 eV of the vacuum is left out.", "r²SCAN+rVV10": {"free_adsorbate": {"highest_filled": -8.11}}}, "notes_on_the_results": {"doubts": ["In rev-vdW-DF2 an atom of the slab far from the adsorbate moved by 0.2 Å, so that value may depend on the size of the cell, and compare two forms of the slab."]}, "runs_below": "They are those on the slab with its adsorbate, and any that ran out of memory. The references' had like inputs, and are left out with their warnings. The first steps were stopped after six on purpose, which the DFT code can call a failure.", "run_times": ["run in the DFT code that needed more memory, 18 runs: 121 to 617 s each on 8 vCPUs (AMD EPYC, Intel Xeon).", "relaxations with a learned potential, and not DFT (104 atoms): 34 s on one shared H100.", "search for poses with the learned potential PET-MAD-S 1.6.0 and D3 (104 atoms): 791 s on 16 vCPUs (AMD EPYC).", "r²SCAN+rVV10 first steps from several poses in the DFT code, 4 runs (104 atoms): 1,036 to 3,558 s each on 16 vCPUs (AMD EPYC, Intel Xeon).", "r²SCAN+rVV10 relaxation, 3 runs (104 atoms): 961 to 4,076 s each on 16 vCPUs (AMD EPYC, Intel Xeon).", "r²SCAN+rVV10 single point, 2 runs (104 atoms): 785 to 1,296 s each on 16 vCPUs (AMD EPYC).", "rev-vdW-DF2 relaxation, 2 runs (104 atoms): 893 to 1,638 s each on 16 vCPUs (Intel Xeon).", "rev-vdW-DF2 single point, 2 runs (104 atoms): 128 to 148 s each on 16 vCPUs (AMD EPYC).", "vdW-DF2 relaxation, 2 runs (104 atoms): 878 to 1,200 s each on 16 vCPUs (AMD EPYC, Intel Xeon).", "vdW-DF2 single point, 2 runs (104 atoms): 221 to 357 s each on 16 vCPUs (Intel Xeon)."]}